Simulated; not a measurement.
{"kind": "the pinning of a ferroelectric domain wall by a point defect", "material": "HfO₂", "phase": "the polar orthorhombic phase (Pca2₁), with its long axis a, its polar and spacer layers of oxygen stacked along b, and its polar axis c. Its non-polar parent is taken as the cubic fluorite", "condition": "on its own relaxed lattice", "wall": "180° wall on (010), with the tetragonal pattern kept and the polar layers in register", "domains": "B is A under the operation (−a,b,−c) about a cation's site of the cubic fluorite. The tetragonal pattern is the oxygen columns' alternating shift along a.", "route": "As the wall moves, each oxygen stays within its own tetrahedron of cations.", "defect": "F in place of O, with a charge of +1", "site": "at (0.25, 0.75, 0.25) of the non-polar parent's cell. The oxygen's site has 3 cation neighbours in A and 3 in B", "method": "Plane-wave PAW DFT at 0 K, with no applied field and no zero-point energy, in our DFT code, whose builds are named with the runs below. The main method is r²SCAN+rVV10, on whose forces the structures were relaxed. The periodic cell has 216 sites and two walls, and is 45 Å long. Its vectors are held at the clean cell's, midway through a step. The defect repeats every 7.3 Å along the wall, one to 53 Å², and every energy is for that area. A uniform background balances its charge, with no correction. Its images make a charged sheet, whose field can attract a wall that is more polarisable than a domain. One wall was put at 4 places, 5.0 Å apart. At each, the defect began on its own site, wherever the switching had carried that, and its diffusion wasn't searched. Deep in a domain the defect lies 12.6 Å or more from either wall. Each time DFT relaxed it, the learned potential PET-MAD then relaxed 11 shaken copies, and DFT tried the lowest other forms that it found, and those from the wall's other places, if any. PET-MAD also relaxed up to 12 starts each time with one nearby oxygen moved by about 1 Å. DFT tried up to three low forms from those, and any like forms from the other places, short of a hop, which lowered none of the structures. Switching carries the defect along, and a wall that leaves it behind wasn't calculated. A wall's stated distance leaves out any slide or lean of under a fifth of a step. At its lowest place, the host's moves and any empty site count from a clean cell whose wall lies only about there, which can shift them by 0.1 Å or more. A climbing elastic band joins each place to the next. It began on the clean wall's path, and on another too where PET-MAD found a lower one from other orders of the moving rows. The values in r²SCAN, PBEsol, LDA and HSE06 are single points on the main method's structures, stretched to each one's own lattice, which tend to agree better than separate relaxations would. At this wall the LDA can favour the form halfway through a step, where it usually has no point. So its barriers, which count from a band's ends, can lie far under its highest climbs, as they did by 21 to 69% in three alloys that are rich in Zr. Our DFT code's energies are on a shifted 2×2×1 k-mesh, at a cutoff of 540 eV (510 in HSE06). Its search for lower electronic states was on for each of those points, which were closed shells, without spin.", "numerical_checks": "For 55 cases in AlN, GaN and ZnO, a cell of 1.5 or 2 times the area, with longer columns, changed 54 bindings by 0.012 eV on average (7% of their mean size, and 0.15 eV at most, though some under 0.04 eV rose by half or more), and one by 0.22 eV, or 46% (GaN's N vacancy with a charge of +3, which took another form in the wider cell). But the barrier through the defect, less the clean wall's, fell in 46 of the 47 that have one, on average by about 100% of its mean size, and in nine enough to change its sign. For three defects in PbTiO₃, at 2.25 times the area, those two changes were 27% and 87%. For six at HfO₂'s Pbca wall, at twice the area, they were 7% and 104%, and for a charged vacancy the second changed sign. At another of HfO₂'s (010) walls three bindings fell by 8 to 38%, most for a charged vacancy that had held the wall partway through a step. So barriers, and such bindings, hold only for the cell that is named. Other walls of fluorites, and the niobates, hadn't been compared so. In 16 cases VASP's bindings on the same structures differed by 4% on average. Three times as many shaken copies changed none of 15 defects in AlN, HfO₂ and PbTiO₃ by over 1 meV, but shakes can miss a lower form altogether. Only fluorites can have had such starts, and the method says if they did. ", "series": ["The 180° wall on (010), with the tetragonal pattern kept and the polar layers in register, moving so that each oxygen stays within its own tetrahedron of cations, in HfO₂, on its own relaxed lattice, with a defect at (0.25, 0.75, 0.25) of the non-polar parent's cell, in a supercell of 216 sites, changing the defect", "The 180° wall on (010), with the tetragonal pattern kept and the polar layers in register, moving so that each oxygen stays within its own tetrahedron of cations, with F in place of O, with a charge of +1, at (0.25, 0.75, 0.25) of the non-polar parent's cell, in a supercell of 216 sites, changing the crystal"], "lab_check": "No measured wall energy, barrier or binding energy was found for HfO₂ or ZrO₂, so these values are unchecked. Of the first twelve 180° walls calculated in Hf₀.₅Zr₀.₅O₂, the main method's lowest is the one that is locally Pbca, which is the one that has been imaged (PMC8814215). That is a weak test, since earlier calculations agree. A preprint's line scans find more La at two of HfO₂'s walls than in the domains (arXiv:2603.15041), and our mark, set beforehand, was that La paired with a vacancy binds by over 0.05 eV at more than half of the walls. It does so at four of the six that were calculated, one of them by only 0.07 eV, and the other two give no binding, since the vacancy hops. That too is weak, as it tests only a sign, and our rule for telling a hop was settled after those runs.", "frame": "The wall lies in the xy plane, with the domain A above it and B below, and a step moves it upwards, so that B grows. From the non-polar parent, A's cations are shifted against its anions towards +x, and B's towards −x, and at a 90° wall both towards +z as well. A row is a line of atoms along x.", "meanings": "The binding energy is how far the lowest of the wall's places lies below the defect deep in the domain that it prefers. It's about zero or negative for a defect that repels the wall. It's counted from the named site, and another may be far lower even in a domain. The highest climb is the largest rise from any place to a later one as the wall passes, where steps beyond those calculated are taken to have the clean barrier.", "binding_energy_eV": {"r²SCAN+rVV10": -0.003, "r²SCAN": -0.002, "PBEsol": -0.003, "LDA": -0.003, "HSE06": 0.0}, "energy_deep_in_B_less_that_deep_in_A_eV": {"r²SCAN+rVV10": -0.008, "r²SCAN": -0.008, "PBEsol": -0.008, "LDA": -0.008, "HSE06": -0.009}, "clean_wall's_barrier_eV": {"r²SCAN+rVV10": 0.264, "r²SCAN": 0.282, "PBEsol": 0.234, "LDA": 0.191, "HSE06": 0.254}, "barrier_of_the_step_through_the_defect_upwards_and_downwards_eV": {"r²SCAN+rVV10": [0.296, 0.296], "r²SCAN": [0.314, 0.315], "PBEsol": [0.277, 0.277], "LDA": [0.245, 0.244], "HSE06": [0.298, 0.299]}, "highest_climb_to_pass_the_defect_upwards_and_downwards_eV": {"r²SCAN+rVV10": [0.303, 0.307], "r²SCAN": [0.319, 0.322], "PBEsol": [0.285, 0.289], "LDA": [0.256, 0.261], "HSE06": [0.304, 0.304]}, "agreement": "Every method puts the defect's binding energy to the wall within 0.02 of zero. The methods agree on the sign of the barrier of the step through the defect, as the mean of its two directions, less the clean wall's, and span 40% of the largest value. The methods agree on the sign of the highest climb to pass the defect, in the harder direction, less the clean wall's barrier, and span 44% of the largest value.", "as_the_wall_passes": {"states": ["defect deep in A", "wall 7.6 Å below the defect", "top of band 1", "wall 2.5 Å below the defect", "top of band 2", "wall 2.5 Å above the defect", "top of band 3", "wall 7.5 Å above the defect", "defect deep in B"], "energies_eV": {"r²SCAN+rVV10": [0.0, -0.004, 0.271, 0.003, 0.299, 0.003, 0.27, -0.005, -0.008], "r²SCAN": [0.0, -0.006, 0.274, -0.001, 0.313, -0.002, 0.274, -0.006, -0.008], "PBEsol": [0.0, -0.004, 0.247, 0.003, 0.28, 0.003, 0.246, -0.005, -0.008], "LDA": [0.0, -0.003, 0.226, 0.008, 0.253, 0.009, 0.226, -0.005, -0.008], "HSE06": [0.0, -0.009, 0.244, -0.003, 0.295, -0.004, 0.244, -0.009, -0.009]}}, "in_r²SCAN+rVV10": {"clean_wall_energy_mJ_per_m2": 420, "single_domain": {"lattice_Å": {"a": 5.231, "b": 5.018, "c": 5.043}, "change_of_polarisation_as_the_wall_passes_by_Berry_phases_µC_per_cm2": 108.0}, "deep_in_A": {"F in place of O": {"distances_to_the_nearest_counter_ions_Å": [2.14, 2.27, 2.27, 3.25], "Bader_charge": -0.82}, "furthest_move_of_a_host_atom": "Hf, by 0.16 Å"}, "deep_in_B": {"F in place of O": {"distances_to_the_nearest_counter_ions_Å": [2.14, 2.27, 2.27, 3.25], "Bader_charge": -0.82}, "furthest_move_of_a_host_atom": "Hf, by 0.17 Å"}, "at_the_lowest_of_the_wall's_places": {"F in place of O": {"distances_to_the_nearest_counter_ions_Å": [2.14, 2.27, 2.27, 3.24], "Bader_charge": -0.82}, "furthest_move_of_a_host_atom": "Hf, by 0.16 Å"}}, "from_the_last_filled_level_to_the_first_empty_one_on_the_k-mesh_deep_in_A_deep_in_B_and_at_the_lowest_place_eV": {"about": "The charged sheet bends the bands across this cell, which can narrow these by 1 eV or more, and in a squat cell its images can widen them. So they're neither the crystal's gap nor a lone defect's level.", "r²SCAN+rVV10": [4.41, 4.41, 4.42], "HSE06": [5.49, 5.49, 5.5], "with_the_walls_and_no_defect": {"r²SCAN+rVV10": 4.94, "HSE06": 6.09}}, "structure_in_r²SCAN+rVV10": {"about": "The atoms within 3.9 Å of the defect at the lowest of the wall's places, in Å from it.", "atoms": ["F 0.000 0.000 0.000", "Hf 0.730 0.904 1.798", "Hf -1.928 0.514 -1.078", "Hf 0.710 -1.876 -1.068", "O -0.595 -0.755 -2.286", "O -0.025 2.550 0.676", "O -0.028 -2.603 0.652", "O 2.449 -1.236 -0.008", "O -0.545 -0.692 2.604", "O -0.575 1.842 -1.964", "O -2.520 -1.226 -0.033", "O 2.483 1.384 0.674", "O -2.540 1.377 0.647", "O 1.926 -0.572 -2.369", "Hf -1.831 -2.086 1.674", "O 1.977 -0.509 2.673", "Hf 3.200 0.489 -1.009", "O 1.951 2.059 -1.979", "Hf 0.685 0.818 -3.365", "Hf 0.680 3.431 -1.011", "O -0.577 1.914 3.059"]}, "run_times": ["r²SCAN+rVV10 relaxation of the unit cell in our DFT code, with starts or steps proposed by the learned potential PET-MAD, and its Berry phases (12 atoms): 73 s on 8 vCPUs (AMD EPYC).", "r²SCAN+rVV10 relaxations and elastic bands of a clean wall in our DFT code, with starts or steps proposed by the learned potential PET-MAD (108 atoms): 2,751 s on 8 vCPUs (AMD EPYC).", "r²SCAN+rVV10 single points in our DFT code, with a search for lower electronic states (108 atoms): 905 s on 8 vCPUs (AMD EPYC).", "r²SCAN+rVV10 relaxations and elastic bands of the clean wall in the defect's cell, in our DFT code, with starts or steps proposed by the learned potential PET-MAD (216 atoms): 2,625 s on 32 vCPUs (AMD EPYC).", "r²SCAN+rVV10 relaxations of the defect with the wall at one place, in our DFT code, with starts or steps proposed by the learned potential PET-MAD, 6 runs (216 atoms): 455 to 1,178 s each on 16 vCPUs (AMD EPYC, Intel Xeon).", "r²SCAN+rVV10 relaxations in our DFT code, where the defect's forms at the wall's places differed, from each other's: 12 s on 16 vCPUs (Intel Xeon).", "a search by the learned potential PET-MAD for forms of the defect with one anion moved far, and r²SCAN+rVV10 relaxations in our DFT code of any low ones, 6 runs: 127 to 283 s each on 16 vCPUs (AMD EPYC, Intel Xeon).", "r²SCAN+rVV10 elastic bands of one step of the wall, in our DFT code, with starts or steps proposed by the learned potential PET-MAD, 3 runs (216 atoms): 2,179 to 4,645 s each on 16 vCPUs (AMD EPYC, Intel Xeon).", "r²SCAN+rVV10 single points in our DFT code, with a search for lower electronic states, 2 runs (216 atoms): 1,195 to 3,074 s each on 16 vCPUs (AMD EPYC, Intel Xeon).", "r²SCAN relaxation of the unit cell in our DFT code, with starts or steps proposed by the learned potential PET-MAD, and its Berry phases (12 atoms): 61 s on 8 vCPUs (AMD EPYC).", "r²SCAN single points in our DFT code, with a search for lower electronic states, 2 runs (216 atoms): 1,281 to 2,830 s each on 16 vCPUs (AMD EPYC).", "PBEsol relaxation of the unit cell in our DFT code, with starts or steps proposed by the learned potential PET-MAD, and its Berry phases (12 atoms): 63 s on 8 vCPUs (AMD EPYC).", "PBEsol single points in our DFT code, with a search for lower electronic states, 2 runs (216 atoms): 302 to 621 s each on 16 vCPUs (AMD EPYC).", "LDA relaxation of the unit cell in our DFT code, with starts or steps proposed by the learned potential PET-MAD, and its Berry phases (12 atoms): 55 s on 8 vCPUs (AMD EPYC).", "LDA single points in our DFT code, with a search for lower electronic states, 2 runs (216 atoms): 310 to 1,250 s each on 16 vCPUs (AMD EPYC, Intel Xeon).", "HSE06 relaxation of the unit cell in our DFT code, with starts or steps proposed by the learned potential PET-MAD (12 atoms): 63 s on 8 vCPUs (AMD EPYC).", "HSE06 single points in our DFT code, with a search for lower electronic states (216 atoms): 168 s on one H200.", "HSE06 single points in our DFT code, with a search for lower electronic states (216 atoms): 12,460 s on 32 vCPUs (AMD EPYC)."]}